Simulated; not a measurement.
{"formula": "NaLiTeF6", "space_group": "P4_2nm", "property": "relaxed structure and formation energy", "method": {"name": "r²SCAN", "program": "dft", "known_error": "On oxides and halides in our tests, it missed measured formation enthalpies by 0.07 eV per atom and volumes by 1% on average. Its competing phases and elements may have used any of our builds. Put on one zero, their energies agreed within 0.13 meV per atom in nine of ten, but about one magnetic run in fifty ended in another state."}, "notes": ["A learned potential took the relaxation's first steps, and DFT finished it. No distortion of lower symmetry was looked for, except any that an order of spins or orbitals brings, so the crystal may be unstable against one.", "The values with spin–orbit coupling rest on a further run, with no atom moved. All the others leave it out.", "The hull is built from a list of measured and predicted phases of these elements, in the same method. Most of those were relaxed by a learned potential and then loosely by DFT, which in a few left the potential's cell as it was.", "A label such as F1 counts that element's sites, in the structure's order.", "The formation energy is relative to bcc Na, bcc Li, trigonal Te and F₂ molecules.", "Our list of phases has no other structure of this formula, so none was compared.", "The gap of a halide in r²SCAN is typically 25 to 35% too narrow, by our tests.", "With spin–orbit coupling a gap in r²SCAN is usually too narrow, so it needn't be nearer the real one than the gap without."], "structure": {"cell": {"a": 4.959, "c": 9.853}, "sites": [["Na", "2a", 0, 0, 0], ["Li", "2a", 0, 0, 0.3278], ["Te", "2a", 0, 0, 0.6639], ["F", "4c", 0.1845, 0.1845, 0.4966], ["F", "4c", 0.2039, 0.2039, 0.8167], ["F", "4c", 0.2031, 0.2031, 0.1767]], "relaxed_in": "r²SCAN", "before_relaxation": {"source": "a calculated one from the Alexandria database", "space_group": "P4_2nm", "cell": {"a": 5.053, "c": 10.014}, "sites": [["Na", "2a", 0, 0, 0], ["Li", "2a", 0, 0, 0.3269], ["Te", "2a", 0, 0, 0.6639], ["F", "4c", 0.1832, 0.1832, 0.4995], ["F", "4c", 0.2033, 0.2033, 0.8149], ["F", "4c", 0.2062, 0.2062, 0.1758]]}}, "values": {"formation_energy_eV_per_atom": -2.56, "energy_above_hull_meV_per_atom": 104, "cohesive_energy_eV_per_atom": 3.69, "band_gap_eV": 4.48, "gap_is_direct": true, "least_direct_gap_eV": 4.48, "density_g_per_cm3": 3.72, "volume_Å3_per_atom": 13.46, "magnetic_order": "none", "formation_energy_with_spin_orbit_eV_per_atom": -2.55, "band_gap_with_spin_orbit_eV": 4.26, "least_direct_gap_with_spin_orbit_eV": 4.27, "dimensions_of_bonding": 3, "is_polar": true, "nearest_neighbours_Å": {"Li–F": 2.06, "Te–F": 2.08, "Na–F": 2.21}, "neighbours": {"Na": "6 F (2 at 2.21, 2 at 2.25 and 2 at 2.30 Å) [NaF₆ octahedron, angles 77 to 102°]", "Li": "6 F (2 at 2.06, 2 at 2.08 and 2 at 2.11 Å) [LiF₆ octahedron, angles 76 to 98°]", "Te": "6 F (2 at 2.08, 2 at 2.09 and 2 at 2.10 Å) [TeF₆ octahedron, angles 76 to 98°]", "F1": "1 Te at 2.10 Å, 1 Li at 2.11 Å and 1 Na at 2.21 Å", "F2": "1 Te at 2.08 Å, 1 Li at 2.08 Å and 1 Na at 2.30 Å", "F3": "1 Li at 2.06 Å, 1 Te at 2.09 Å and 1 Na at 2.25 Å"}, "shortest_distances_of_other_pairs_Å": {"Na–Li": 3.23}, "lowest_mixture_of_other_formulas": [{"formula": "NaTeF5", "space_group": "Pnma", "share_of_atoms": 0.778, "formation_energy_eV_per_atom": -2.519, "structure_is_from": "the Materials Project"}, {"formula": "LiF", "space_group": "Fm-3m", "share_of_atoms": 0.222, "formation_energy_eV_per_atom": -3.171, "structure_is_from": "the Materials Project"}], "energy_above_that_mixture_meV_per_atom": 104}, "notes_on_the_results": {"notes": ["Through its 6 F, Na shares edges with 1 Li and 1 Te, and corners with 4 Li and 4 Te. Through its 6 F, Li shares edges with 1 Na and 1 Te, and corners with 4 Na and 4 Te. Through its 6 F, Te shares edges with 1 Na and 1 Li, and corners with 4 Na and 4 Li.", "No moments survive from a start with parallel spins.", "The band gap is direct, at R. The valence bands are as high at a point near k = (0.25, 0.25, 0), to within 0.01 eV. Here k is in the reciprocal axes of the conventional cell."]}, "run_times": {"relaxation_and_ground_state": ["The learned potential PET-MAD, first guess at the structure, which DFT may not use (18 atoms): 12 s on 4 vCPUs (AMD EPYC).", "r²SCAN single point, 3 runs (18 atoms): from 15 s (32 k-points) to 34 s (192 k-points) on 4 vCPUs (Intel Xeon), summing to 73 s.", "r²SCAN relaxation (18 atoms, 75 k-points, 4 steps): 21 s on 4 vCPUs (Intel Xeon).", "r²SCAN single point with band energies (18 atoms, 75 k-points, bands at 47 k-points): 13 s on 16 vCPUs (Intel Xeon).", "r²SCAN single point with band energies (18 atoms, 75 k-points, bands at 23 k-points): 30 s on 4 vCPUs (Intel Xeon).", "r²SCAN+SOC single point with band energies, 2 runs (18 atoms, 32 k-points): 18 s (bands at 13 k-points) and 34 s (with a search for the band edges over many further k-points) on 16 vCPUs (Intel Xeon).", "Together these used 26 vCPU-minutes."]}}